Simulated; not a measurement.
{"formula": "FeSbSe", "space_group": "P2_1/c", "property": "point defect", "of": {"defect": "I on Se's site"}, "method": {"name": "HSE06 supercell at one k-point, with the atoms held where r²SCAN left them after a search in PBEsol, and corrected for its size", "program": "VASP 6.6.1, with our DFT code for the band gap and the permittivities, and pydefect 0.10.1 for the correction", "known_error": "Twenty donors' levels were 0.13 eV from measured ones on average, but the eight deeper than 0.1 eV were 0.3 off and the worst 1.2."}, "notes": ["Charges from +1 to −1 were calculated, in a supercell of 72 atoms whose images lie 11.5 Å apart. There, at one mean-value k-point, away from Γ, VASP relaxed nine defect structures with PBEsol, and then, with r²SCAN, the best at each charge that the defect held. A relaxation stops, often at its first step in the second functional, once it is predicted to gain under 4 meV more in the first or 8 meV in the second, and that gain is counted. One that runs out of steps may have up to 50 meV left. The size correction (after Kumagai and Oba) uses a static permittivity of 34 to 36 by axis.", "VASP then ran HSE06 on three of the defect's structures and on the perfect cell, with the atoms held. Those are the states that were stable in r²SCAN or might become so, and the hybrid hasn't tested any other charge. The valence-band top is the perfect cell's highest level, moved by r²SCAN's step from its k-point to the true top, and the gap of 1.2 eV is HSE06's by our DFT code. These values leave out spin–orbit coupling, which hardly changes the ground state's gap.", "Only the nearest neighbours are listed, so longer bonds may be left out.", "HSE06 may make the gap of a non-magnetic compound of Fe far too wide, as it does pyrite's by over 1 eV, so levels may lie nearer one edge or both than is given."], "caution": "Some of these results are doubtful; see the notes after them.", "values": {"host_band_gap_eV": 1.17, "stable_charges": null, "transition_levels": [{"charges": "+1/-1", "above_valence_band_eV": null, "below_conduction_band_eV": null}]}, "structure": {"cell": {"a": 6.205, "b": 6.099, "c": 6.211, "beta": 113.35}, "sites": [["Fe", "4e", 0.2096, 0.0089, 0.202], ["Sb", "4e", 0.3569, 0.638, 0.1248], ["Se", "4e", 0.1461, 0.1376, 0.8278]], "relaxed_in": "r²SCAN", "starting_structure": "a calculated one from the Materials Project"}, "ground_state": {"method": "r²SCAN", "program": "our DFT code", "energy_above_hull_meV_per_atom": 137, "magnetic_order": "none"}, "notes_on_the_results": {"notes": ["In a hybrid, at least one of this crystal's defects came out stable throughout the gap with its spin spread over many atoms. So the host's own atoms probably take moments in any cell that has spin, which then lies far too low beside those that were run without it. No charge or level here is settled.", "As the Fermi level rises through the gap, the defect's charge seems to go from +1 to −1. (+1/−1) isn't settled, and came out 0.59 eV above the valence-band top and 0.58 eV below the conduction-band bottom. It takes more than one electron at once (negative U), and there the charge 0 lies 0.55 eV higher by a hydrogen-like estimate.", "Counting from the valence-band top, the study from r²SCAN's energies, in the same gap, has (+1/0) at 0.75 eV.", "At a charge of +1, it has 3 Fe at 2.42 to 2.45 Å and 1 Sb at 2.89 Å, where Se had 3 Fe at 2.32 to 2.38 Å and 1 Sb at 2.73 Å. At a charge of −1, it has 3 Fe at 2.47 to 2.50 Å and 1 Sb at 2.90 Å, where Se had 3 Fe at 2.32 to 2.38 Å and 1 Sb at 2.73 Å.", "In HSE06 some of the charge is in a band at a charge of 0, so that state is left out.", "These further numbers aren't settled. A state at a charge of 0 isn't counted, since some of the charge is in a band. If it is counted, then by HSE06's own states, at +1, 0 and −1, the charge is 0 throughout the gap. The energy of so spread an electron depends on the cell. At its one k-point, the perfect crystal's lowest empty level lies 0.00 eV above the conduction-band bottom, and the electron gains up to 0.10 eV by exchange with itself.", "The remaining notes are on the crystal's structure and ground state.", "Without spin–orbit coupling, a narrow gap in r²SCAN of a compound of Sb, Te, Hg or Tl can be too wide as well as too narrow."]}, "run_times": {"this_property": ["Our DFT code, r²SCAN single point (12 atoms, 48 k-points): 12 s on 4 vCPUs (AMD EPYC).", "Our DFT code, HSE06 single point with band energies (12 atoms, 72 k-points, bands at 8 k-points): 4.6 min on 16 vCPUs (AMD EPYC).", "Our DFT code, HSE06 single point (12 atoms, 72 k-points): 1.9 min on 16 vCPUs (AMD EPYC).", "Our DFT code, r²SCAN single point with band energies (12 atoms, 96 k-points, bands at 4 k-points): 15 s on 4 vCPUs (AMD EPYC).", "Our DFT code, r²SCAN DFPT Γ-point phonons, permittivity and Born charges with their ground state (12 atoms, 180 k-points, further k-points of its own for the field's response): 4.6 min on 16 vCPUs (Intel Xeon).", "pydefect, finite-size charge corrections, 10 runs: 2 to 3 s each on 4 vCPUs (AMD EPYC), summing to 26 s.", "Its runs, timed or not, include those on the perfect crystal, and the semilocal search for the defect's structures."]}}